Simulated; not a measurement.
{"formula": "Ca2MgIr2", "space_group": "C2/c", "property": "Bader charges", "method": {"name": "r²SCAN, with Bader's analysis of the density", "program": "our DFT code", "known_error": "In our tests on over 100 crystals, our DFT code's and VASP's mean charges of an element differed by 0.01 e in the median, and by about 0.3 e at most, in perchlorates, where our DFT code's match a calculation with all the electrons."}, "notes": ["A Bader charge is not an oxidation state: in a salt it's usually smaller, and in an alloy it also counts how the atoms share the space.", "Our own script averages the atoms' charges, and gives any maximum of the density on a bond between two like atoms of a non-metal or metalloid to those atoms.", "Electrons between the atoms, as in an electride, count as an atom's unless the density has a maximum there.", "The values leave out spin–orbit coupling."], "caution": "The crystal's structure or ground state is in some doubt; see the notes after the results.", "values": {"mean_charges_e": {"Ca": 1.34, "Mg": 1.42, "Ir": -2.05}, "mean_basin_volumes_Å3": {"Ca": 14.2, "Mg": 8.0, "Ir": 36.1}}, "structure": {"cell": {"a": 9.796, "b": 5.671, "c": 8.049, "beta": 103.67}, "sites": [["Ca", "8f", 0.1496, 0.1416, 0.1486], ["Mg", "4e", 0, 0.6103, 0.25], ["Ir", "8f", 0.1391, 0.354, 0.5089]], "relaxed_in": "r²SCAN", "starting_structure": "a calculated one from the Alexandria database"}, "ground_state": {"method": "r²SCAN", "program": "our DFT code", "energy_above_hull_meV_per_atom": 49, "magnetic_order": "ferromagnetic", "kind_of_order_is_decided_in_this_method": false}, "notes_on_the_results": {"notes": ["The remaining notes are on the crystal's structure and ground state.", "Another structure of this formula, one from Alexandria in space group Immm, lies 34 meV per atom below the crystal.", "The magnetic order is undecided, since the lowest states are too close to rank with confidence. DFT often gives a metal weak moments that the real one lacks, so this one's may not be real."]}, "run_times": {"this_property": ["Our DFT code, r²SCAN single point with Bader charges (10 atoms, 405 k-points, spin-polarised): 44 s on 16 vCPUs (AMD EPYC)."]}}